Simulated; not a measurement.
{"property": "capture of carriers at a defect's level", "host": "α-Al₂O₃", "formula": "Al2O3", "space_group": "R-3c", "defect": "Ge on a site of Al next to Mg on a site of Al", "symbol": "Ge_Al–Mg_Al", "level": "(-2/-3)", "series": ["Capture at the levels of Ge_Al–Mg_Al in α-Al₂O₃", "Capture at the (-2/-3) level of Ge_Al in α-Al₂O₃, alone and with a neighbouring defect", "Capture at the (-2/-3) level of Mg_Al in α-Al₂O₃, alone and with a neighbouring defect"], "method": "Every value is calculated by DFT, and not measured, in our plane-wave PAW DFT code. Each is under its method's name: the screened hybrid HSE06; DD-r²SCAN, which is r²SCAN with a share of 1/ε∞ = 0.322 of unscreened exact exchange; the middle-range hybrid HISS; or plain r²SCAN, whose gap is too narrow. The cell has 190 sites, on r²SCAN's lattice, with one mean-value k-point and smooth cutoffs centred on 510 eV (HSE06 and HISS) and 540 eV (DD-r²SCAN and r²SCAN). Each charge's start came from a search of many sites, shapes and spins in r²SCAN and HSE06, on an earlier build. HSE06 relaxed those starts. To find two states that a downhill path joins, one charge's structure is then given the other charge and relaxed. Each method relaxed both states at those spins, and followed each along the line through the minima, with closed shells kept unpolarised. Lower electronic states were searched for at both minima's structures, and not at the other points. The points take a looser SCF tolerance than the default, which moved a test's energy by under 0.2 meV. Where the carrier leaves its orbital on the defect, the difference of the two curves is extended as a straight line. Levels have Kumagai and Oba's correction (Phys. Rev. B 89, 195205), and count from that method's own band edges. The ions beyond the cell are added, as a second vibration that a point charge displaces, to the relaxation energies, Huang–Rhys factors, light, barriers and cross-sections. Cross-sections follow Alkauskas, Yan and Van de Walle (Phys. Rev. B 90, 075202), on each method's anharmonic curves. All take HSE06's electron–phonon coupling with the bands within 26 meV of the edge, uncorrected for the cell's charge, and a point charge's Sommerfeld factor at HSE06's harmonic mean mass. That analysis is by our own code. There is no spin–orbit coupling, dispersion term, vibrational entropy or narrowing of the gap by vibrations.", "lab_check": {"result": "This kind missed most of the marks that were set before it was compared with measurements. Only its levels passed. The figures are HSE06's, mostly for Si, Ge and GaN, and no gate oxide or silicon nitride was checked.", "levels": "Passed in HSE06 and DD-r²SCAN, and missed in the other two. 55 of 57 were found, and missed by 0.13 eV on average (10% of the gap), and by up to 0.67. DD-r²SCAN's missed by 0.13, HISS's by 0.18 and r²SCAN's by 0.28. Differences within a host missed by 0.14 eV, which is 90% of their mean size, though those over 0.2 eV had the right sign in 93% of pairs. The only three in oxides (Ga₂O₃ and ZnO) were all about 0.4 eV too shallow (34 to 71% of their depth). HSE06's gaps of GaN and AlN are 8% too narrow, and the other hybrids' 5 to 16% too wide. Oxides' gaps may be further off.", "relaxation_energies": "Missed. 20 were too large by 0.17 eV on average (53% of the measured mean), as an offset and not a factor, and the other hybrids' were larger still. In GaN about 0.07 eV of that comes from how the measured ones are defined. Changes within a host were good to 28%, and those over 0.1 eV had the right sign in 96% of pairs. Ten phonon energies were 37% too low, largely as they leave out the ions beyond the cell.", "light": "Missed. All 16 energies were too low, by 0.45 eV on average (17%; DD-r²SCAN's missed by 12% and HISS's by 11%) and by up to 1.3 in ZnO, though changes over 0.2 eV within a host all had the right sign. Ten widths in GaN were within 11% on average, but their order was unreliable.", "cross_sections": "Missed badly. 30 of 44 got a value. The 16 that release under three times their relaxation energy were off by a median factor of 10, and by up to 10⁵. The other 14 were off by a median factor of about 6,000, and by up to 10¹⁰ or more, nearly all too low, as were all 7 at attractive centres.", "barriers": "Missed. The cross-sections' own had a value for only 11, which missed by 0.02 eV on average, or as much as their size. Of the 16 classical barriers on the curves, 8 were under 0.1 eV, and the rest were 0.12 to 2.3 eV. So a high barrier or a small cross-section here doesn't show that the real capture is slow."}, "known_error": "A random sample, of 69 levels of 25 defects, was repeated in HSE06 in a cell about twice as large, at one k-point. In gaps over 2 eV the levels moved by 0.3% of the gap on average, the relaxation energies by 1.5% of their mean and the barriers by 5% of theirs. In narrower gaps those were 1.3%, 7% and 27%, the last mostly in a few cases. Cross-sections typically moved under twofold, but at worst by over 10⁵ (in Ge). By the later, fuller set of those repeats, about one in nine distances between the minima, and one in seven Huang–Rhys factors, moved by 10% or more. Searching 26 crossings in all coordinates changed their barriers by about 20% of their mean, and lowered 5 by over 0.1 eV. In a small cell, VASP's HSE06 repeated 172 sums of the two relaxation energies to 0.3% of their mean in the wider gaps, and to 0.5% in the narrower. In one more it ended in another electronic state, and was 55% higher. A barrier that rests on an extended curve is rough. Searching 61 defects again, with three times the random moves, found a lower state at 7 of their 183 stable charges (4%).", "definitions": "Q is the mass-weighted distance along the straight line from the higher charge's minimum (x = 0) to the lower's (x = 1). A charge's relaxation energy is its energy at the other's structure above its own minimum. Its phonon energy is from the cell's curvature along Q about that minimum, and its Huang–Rhys factor counts the phonons in its relaxation. A barrier on the curves is the least classical energy at which the two states meet, with the carrier at its band's edge. Tunnelling or a crossing off the line can make a real activation energy far lower, and a repulsive centre's field adds to it. Marcus's is (released − λ)²/4λ, for the mean relaxation energy λ, where the two are within twofold. A capture is inverted if it releases more than the final charge's relaxation energy. Light's energies are vertical ones, between the level and that band's edge. They're given where they lie in the gap and both charges keep the carrier on the defect, and don't show that it glows. A width is at half height, for a Gaussian. It takes one vibration along the line for all those in the cell, and so is narrower than they would give wherever soft and stiff ones both take part. A cross-section is for direct capture by many phonons alone, into one final structure, and is the coefficient over √(3kT/m), with the density-of-states mass. It leaves out capture through excited or hydrogen-like states, other vibrations, Auger capture and light, so a real one can be far larger. The carrier is taken to be in its band, though many oxides trap holes by themselves. A host's atom between the sites, with an empty site beside it, has sometimes just swung aside by about 1 Å, with its bonds whole. A small v is a vacancy.", "notes_with_values_in_HSE06_unless_they_name_another_method": ["Some of these results are doubtful; see the notes after them."], "band_gap_eV": {"HSE06": 8.11, "DD-r²SCAN": 10.15, "HISS": 9.45, "r²SCAN": 7.15}, "level_above_valence_band_eV": {"HSE06": 8.05, "DD-r²SCAN": 9.02, "HISS": 8.69, "r²SCAN": 7.22}, "distance_between_the_minima_u½Å": {"HSE06": 4.43, "DD-r²SCAN": 4.58, "HISS": 4.42, "r²SCAN": 4.47}, "longest_move_of_an_atom_Å": {"HSE06": 0.48, "DD-r²SCAN": 0.49, "HISS": 0.48, "r²SCAN": 0.48}, "part_of_each_relaxation_energy_from_ions_beyond_the_cell_eV": 0.39, "states": [{"charge": -2, "net_spin_μB": 0, "structure_in_HSE06": "One Mg lies on a 6-fold site of Al, with 6 O at 1.94 to 2.13 Å. One Ge lies 0.30 Å from a 6-fold site of Al, with 6 O at 1.95 to 2.39 Å. Those two atoms are 3.33 Å apart.", "relaxation_energy_eV": {"HSE06": 1.76, "DD-r²SCAN": 1.84, "HISS": 1.82, "r²SCAN": 1.76}, "phonon_energy_meV": {"HSE06": 28, "DD-r²SCAN": 28, "HISS": 28, "r²SCAN": 28}, "Huang_Rhys_factor": {"HSE06": 53.0, "DD-r²SCAN": 56.0, "HISS": 54.0, "r²SCAN": 53.0}}, {"charge": -3, "net_spin_μB": 1, "structure_in_HSE06": "One Mg lies on a 6-fold site of Al, with 6 O at 1.95 to 2.11 Å. One Ge lies 0.78 Å from a 6-fold site of Al, with 3 O at 1.98 to 2.10 Å. Those two atoms are 3.09 Å apart.", "relaxation_is_a_rough_one_from_an_extended_curve_in": "HSE06, HISS and r²SCAN", "relaxation_energy_eV": {"HSE06": 1.84, "DD-r²SCAN": 2.13, "HISS": 2.09, "r²SCAN": 1.81}, "phonon_energy_meV": {"HSE06": 25, "DD-r²SCAN": 26, "HISS": 26, "r²SCAN": 25}, "Huang_Rhys_factor": {"HSE06": 61.0, "DD-r²SCAN": 71.0, "HISS": 68.0, "r²SCAN": 61.0}}], "electron_capture": {"reaction": "Ge_Al–Mg_Al(-2) + e⁻ → Ge_Al–Mg_Al(-3)", "centre": "repulsive", "energy_released_eV": {"HSE06": 0.07, "DD-r²SCAN": 1.13, "HISS": 0.75, "r²SCAN": -0.07}, "Marcus's_barrier_eV": {"HSE06": 0.42, "DD-r²SCAN": 0.09, "HISS": 0.19, "r²SCAN": 0.48}, "absorbed_light_that_frees_the_carrier_eV": {"HSE06": 1.83, "DD-r²SCAN": 2.96, "HISS": 2.57, "r²SCAN": 1.69}, "doubts_on_the_cross_section": "The coupling along the line is very weak, as it is where symmetry forbids it, so other vibrations, or a band just past the edge, may carry the capture.", "direct_multiphonon_cross_section_at_300_K_cm²": {"HSE06": "under 1e-24", "DD-r²SCAN": 9.4e-23, "HISS": 2.9e-24, "r²SCAN": "under 1e-24"}, "in_HSE06": {"coupling_eV_per_u½Å": 0.0013, "coupling_taken_at": "Ge_Al–Mg_Al(-3)", "Sommerfeld_factor_at_300_K": 0.00023}}, "hole_capture": {"reaction": "Ge_Al–Mg_Al(-3) + h⁺ → Ge_Al–Mg_Al(-2)", "centre": "attractive", "energy_released_eV": {"HSE06": 8.05, "DD-r²SCAN": 9.02, "HISS": 8.69, "r²SCAN": 7.22}, "barrier_on_the_curves_eV": {"HSE06": "over 2.5", "DD-r²SCAN": "over 2.5", "HISS": "over 2.5", "r²SCAN": "over 2.5"}, "Marcus's_barrier_eV": {"HSE06": "over 2.5", "DD-r²SCAN": "over 2.5", "HISS": "over 2.5", "r²SCAN": "over 2.5"}, "emitted_light_eV": {"HSE06": 6.29, "DD-r²SCAN": 7.18, "HISS": 6.87, "r²SCAN": 5.46}, "its_width_at_0_K_eV": {"HSE06": 0.61, "DD-r²SCAN": 0.61, "HISS": 0.62, "r²SCAN": 0.6}, "doubts_on_the_cross_section": "In HSE06 the capture releases over three times its relaxation energy, where one vibration gives far too little, and other routes usually take over. An attractive centre often captures much faster through its hydrogen-like states.", "direct_multiphonon_cross_section_at_300_K_cm²": {"HSE06": "under 1e-24", "DD-r²SCAN": "under 1e-24", "HISS": "under 1e-24", "r²SCAN": "under 1e-24"}, "in_HSE06": {"coupling_eV_per_u½Å": 0.0057, "coupling_taken_at": "Ge_Al–Mg_Al(-3)", "Sommerfeld_factor_at_300_K": 46.0}}, "agreement_between_methods": {"the_level_lies": {"in the gap's upper half": "HSE06, DD-r²SCAN and HISS", "outside the gap": "r²SCAN"}, "the_lower_barrier_on_the_curves_is": {"the electron's": "HSE06, DD-r²SCAN, HISS and r²SCAN"}, "the_electron's_capture_is": {"not inverted": "HSE06, DD-r²SCAN, HISS and r²SCAN"}, "the_hole's_capture_is": {"inverted": "HSE06, DD-r²SCAN, HISS and r²SCAN"}, "range_of_λ_among_the_hybrids_as_percent_of_its_mean": 10}, "atoms_in_HSE06": {"orbital_that_takes_the_carrier": "By Löwdin's projections at x = 0.5 and one k-point, which can make like atoms differ, it has 66% on Ge1 (mostly p), and 2% on the half of the atoms that is furthest from the defect.", "bonds_and_near_distances_that_change_most_Å_from_-2_to_-3": ["O9–Ge1 2.268 → 2.740", "O10–Ge1 2.278 → 2.730", "Al2–O15 1.994 → 2.110", "Al2–O16 1.979 → 2.083", "Al1–O14 2.028 → 2.117", "O13–Al2 1.984 → 2.070"], "columns": "atom | place at x = 0, in Å from the defect's middle | move to x = 1, in Å | moments at x = 0 and 1, in μB | Bader charges likewise", "nearest_atoms": ["Mg1 | 0.01 1.35 0.97 | -0.01 0.01 -0.03 | 0.00 0.01 | 1.74 1.74", "Ge1 | -0.01 -1.35 -0.97 | 0.02 -0.02 0.47 | 0.00 0.50 | 1.41 0.78", "O1 | 0.80 2.93 1.78 | 0.00 0.00 -0.01 | 0.00 0.00 | -1.72 -1.72", "O2 | -0.92 0.30 -0.48 | -0.06 0.04 -0.03 | 0.00 0.03 | -1.63 -1.64", "O3 | -1.76 1.21 1.81 | -0.01 0.00 -0.01 | 0.00 0.00 | -1.72 -1.72", "O4 | 1.03 -0.15 1.75 | 0.05 0.09 0.05 | 0.00 0.04 | -1.72 -1.74", "O5 | 1.53 1.30 -0.48 | 0.00 -0.01 0.00 | 0.00 0.00 | -1.72 -1.72", "O6 | -1.09 -3.06 -0.38 | -0.01 -0.04 -0.02 | 0.00 0.02 | -1.67 -1.68", "O7 | -0.70 2.72 -0.50 | 0.01 0.01 -0.01 | 0.00 0.00 | -1.72 -1.72", "O8 | 2.06 -1.55 -0.38 | 0.05 0.01 -0.01 | 0.00 0.02 | -1.68 -1.69", "O9 | -1.51 -1.46 -2.67 | -0.05 0.01 -0.07 | 0.00 0.03 | -1.67 -1.71", "O10 | 0.75 -0.06 -2.68 | 0.02 0.04 -0.06 | 0.00 0.04 | -1.67 -1.71", "O11 | 0.84 -2.75 -2.71 | 0.00 -0.03 -0.03 | 0.00 0.04 | -1.69 -1.71", "Al1 | -2.36 -2.81 -1.75 | 0.05 0.05 -0.04 | 0.00 0.01 | 2.59 2.59", "O12 | -1.62 -1.32 1.72 | -0.10 -0.01 0.05 | 0.00 0.04 | -1.73 -1.75", "Al2 | 0.04 -1.43 2.56 | -0.01 0.01 -0.16 | 0.00 0.07 | 2.58 2.56", "O13 | -0.69 -0.16 3.90 | 0.00 0.01 -0.02 | 0.00 0.00 | -1.73 -1.73", "O14 | -3.19 -4.11 -0.43 | -0.01 -0.01 0.01 | 0.00 0.00 | -1.72 -1.72", "O15 | 1.49 -1.44 3.93 | 0.01 -0.01 -0.01 | 0.00 0.00 | -1.73 -1.73", "O16 | -0.70 -2.69 3.91 | -0.01 0.00 -0.02 | 0.00 0.00 | -1.73 -1.73"]}, "curves_in_HSE06": {"columns": "x | Q in u½Å | the cell's energy in eV above its own minimum, of Ge_Al–Mg_Al(-2) | of Ge_Al–Mg_Al(-3). Brackets mark a point that the curve leaves out, as one charge's electrons are changing their state there or before it, and a dash one that wasn't obtained.", "points": ["-1.04 | -4.62 | 2.637 | (3.788)", "-0.80 | -3.54 | 1.430 | (2.597)", "-0.55 | -2.43 | 0.626 | (1.810)", "-0.29 | -1.30 | 0.168 | (1.365)", "0.00 | 0.00 | 0.000 | (1.179)", "0.25 | 1.11 | 0.105 | 0.829", "0.50 | 2.22 | 0.393 | 0.370", "0.75 | 3.32 | 0.824 | 0.091", "1.00 | 4.43 | 1.368 | 0.000", "1.31 | 5.80 | 2.178 | 0.145", "1.62 | 7.19 | 3.209 | 0.634", "1.90 | 8.41 | 4.414 | 1.451", "2.15 | 9.54 | 5.929 | 2.667"]}, "host_crystal": {"primitive_cell_Å": ["-4.7596 0.0000 0.0000", "2.3798 -4.1219 0.0000", "-2.3798 1.3740 4.3321"], "supercell_matrix": [[-2, -3, -1], [0, 2, -1], [3, 0, -1]], "nearest_image_Å": 12.7, "means_over_directions_in_r²SCAN": {"optical_permittivity": 3.1, "static_permittivity": 10.1, "mean_longitudinal_optical_phonon_meV": 108}, "masses_of_one_band_and_valley_in_HSE06": {"electron": {"density_of_states": 0.38, "harmonic_mean": 0.38}, "hole": {"density_of_states": 2.1, "harmonic_mean": 0.9}}}, "notes_on_the_results": {"notes_with_values_in_HSE06_unless_they_name_another_method": ["In the search for starts this pair at -2 and -3 lay above its separated parts at every Fermi level, so there it isn't bound, and would last only while they can't move.", "In r²SCAN the level lies outside the gap, so one of the two charges would give up its carrier to a band."]}, "run_times": ["HSE06 relaxation and search for lower electronic states in our DFT code, 3 runs (190 atoms): 19 to 23 s each on one H100.", "HSE06 in our DFT code: both charges' relaxations, the points of both curves, and the searches for lower electronic states (190 atoms): 144 s on one H100.", "HSE06 relaxation of the perfect supercell, and band edges in the primitive cell, in our DFT code (190 atoms): 22 s on one H200.", "HSE06 electron–phonon couplings with the band edges in our DFT code (190 atoms): 78 s on one H100.", "DD-r²SCAN in our DFT code: both charges' relaxations, the points of both curves, and the searches for lower electronic states (190 atoms): 198 s on one H100.", "DD-r²SCAN relaxation of the perfect supercell, and band edges in the primitive cell, in our DFT code (190 atoms): 14 s on one H200.", "HISS in our DFT code: both charges' relaxations, the points of both curves, and the searches for lower electronic states (190 atoms): 195 s on one H100.", "HISS relaxation of the perfect supercell, and band edges in the primitive cell, in our DFT code (190 atoms): 28 s on one H200.", "r²SCAN in our DFT code: both charges' relaxations, the points of both curves, and the searches for lower electronic states (190 atoms): 757 s on 32 vCPUs (AMD EPYC 9755).", "r²SCAN relaxation of the perfect supercell, and band edges in the primitive cell, in our DFT code (190 atoms): 12 s on 32 vCPUs (AMD EPYC)."]}